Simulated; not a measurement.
{"material": "amorphous B₆₀Si₄₀ oxynitride with 15% N", "nominal_atomic_percent": {"B": 23.24, "N": 9.19, "O": 52.07, "Si": 15.5}, "how_its_cells_were_made": "The learned potential PET-MAD-S 1.6 cooled 6 melts of about 98 atoms (starting temperature 4000 to 4500 K) at 110 to 120 K/ps, with its pressure corrected to DFT's, to 45% of their starting temperature, and then to 300 K in a few ps. VASP, in r²SCAN+rVV10 without spin, then relaxed each glass's atoms and volume at 0 K. Springs kept the hot anions from pairing. So fast a quench leaves more disorder than a real glass has, and the composition may really crystallise or unmix.", "caution": "Some of these results are doubtful; see the notes after them.", "cells": 6, "density": {"method": "The volume that VASP's r²SCAN+rVV10 gave after the learned potential's quench.", "known_error": "It was 4% from the measured density (root mean square) in 45 oxide glasses and dense films.", "g_per_cm3": 2.07}, "thermal_conductivity": {"method": "Calculated by the harmonic theory of Allen and Feldman, in r²SCAN+rVV10 without spin, by our plane-wave PAW DFT code. That relaxed each cell's atoms again at its volume, to 0.003 eV/Å, and found its force constants by perturbation theory, at 500 eV and Γ. They were interpolated to 4×4×4 wavevectors, with the long-ranged forces of the Born charges. A mode's diffusivity sums its couplings to the others by the heat flux, and we gave that sum's delta function a Gaussian's standard deviation of 1.8 to 2 meV, which is four spacings of the lower half of the modes. The modes have Bose–Einstein statistics, and the structure is frozen at every temperature. Anharmonicity, the long free paths of sound waves, any electrons' heat and a film's interfaces are left out.", "known_error": "It usually reads low, and it failed its check on films. For about 55 bulk oxide glasses at room temperature, it gave a median 0.8 of the measured value, and 0.65 to 1.1 for eight in ten. About a quarter of those were measured as diffusivities, which we multiplied by our own heat capacities. For 19 oxide and nitride films the median was 0.8 too, but that range was 0.5 to 1.6, and it predicted the changes between one laboratory's films no better than assuming none. In–Zn and In–Ga–Zn oxides read 0.45 to 0.75, and no oxide of Hf or Zr could be checked. Other temperatures are nearly unchecked, and the cold values can be much lower still, as Si₃N₄'s was at 100 K.", "numerical_tests": "In tests on three to fourteen oxide cells each, other k-points, a higher cutoff or HSE06 moved the value at 300 K by under 2%. Twice the atoms moved Al₂O₃'s by 2%, and SiO₂'s by −1 ± 8%. VASP's force constants, with our own sum, agreed within 3% in two cells.", "cautions": ["Some of these results are doubtful; see the notes after them."], "at_300_k_w_per_m_k": 0.731, "its_standard_error_over_the_cells": 0.01, "by_cell_at_300_k_w_per_m_k": {"1": 0.74, "2": 0.766, "3": 0.759, "4": 0.697, "5": 0.697, "6": 0.727}, "thermal_diffusivity_at_300_k_mm2_per_s": 0.438, "by_temperature_w_per_m_k": {"100 K": 0.351, "150 K": 0.485, "200 K": 0.587, "250 K": 0.667, "300 K": 0.731, "400 K": 0.828, "500 K": 0.895, "600 K": 0.943}, "notes_on_the_results": {"cautions": ["In cells 5 and 6, some interpolated modes away from Γ are imaginary, and are left out."]}}, "minimum_thermal_conductivity": {"method": "Cahill and Pohl's formula, for comparison, with the speeds of sound from Voigt's averages of VASP's r²SCAN+rVV10 elastic constants. For those a learned potential proposed how the ions follow a strain.", "known_error": "For about 75 oxides and nitrides, the value at 300 K was a median 1.0 times the measured one, and 0.7 to 1.6 for eight in ten. Such cells' Young's moduli average about a fifth under the measured ones, so the speeds are probably a tenth low.", "longitudinal_and_transverse_speeds_km_per_s": [5.25, 2.93], "at_300_k_w_per_m_k": 0.98, "at_high_temperature_w_per_m_k": 1.1}, "thermodynamics": {"method": "Our harmonic sums over the same r²SCAN+rVV10 modes of our DFT code, at constant volume.", "known_error": "They weren't checked against measurements. They leave out anharmonicity, expansion, the glass transition and the configurational entropy.", "heat_capacity_j_per_g_k": {"100 K": 0.289, "150 K": 0.442, "200 K": 0.579, "250 K": 0.701, "300 K": 0.807, "400 K": 0.979, "500 K": 1.1, "600 K": 1.2}, "vibrational_entropy_at_300_k_j_per_k_and_mole_of_atoms": 12.9, "zero_point_energy_mev_per_atom": 121.0}, "vibrations": {"method": "Our sums over the same harmonic r²SCAN+rVV10 modes and Allen–Feldman diffusivities of our DFT code, with the cells pooled. A participation ratio is 1 where all atoms share a mode's energy equally.", "known_error": "They weren't checked against measurements. In four cells of various glasses, VASP's wavenumbers agreed within about 5 cm⁻¹ (root mean square). So small a cell describes the lowest band poorly, and overstates a localised mode's participation ratio.", "columns": ["per cent of the modes", "their mean diffusivity in mm²/s", "per cent of the conductivity at 300 K", "their mean participation ratio at Γ", "per cent of the infrared intensity at Γ, by the Born charges of every cell"], "by_wavenumber_per_cm": {"0 to 200": [16.9, 0.633, 44.4, 0.4, 0.1], "200 to 400": [18.6, 0.46, 30.9, 0.42, 2.1], "400 to 600": [15.7, 0.301, 13.2, 0.39, 6.2], "600 to 800": [14.9, 0.274, 7.4, 0.28, 6.8], "800 to 1000": [9.8, 0.181, 2.0, 0.22, 11.2], "1000 to 1200": [9.8, 0.166, 1.0, 0.16, 25.6], "1200 to 1400": [8.6, 0.254, 0.7, 0.16, 32.3], "1400 to 1600": [5.0, 0.335, 0.3, 0.16, 12.2], "1600 to 1800": [0.1, 0.016, 0.0, 0.03, 0.2], "1800 to 2000": [0.3, 0.039, 0.0, 0.02, 1.4], "2000 to 2200": [0.3, 0.058, 0.0, 0.02, 2.0]}}, "dielectric_response": {"method": "Perturbation theory in r²SCAN+rVV10 by our DFT code, on a shifted 2×2×2 mesh, with the ions' part from the harmonic modes at Γ. One soft mode can dominate that part in a cell, so these are medians over every cell.", "known_error": "These weren't themselves checked against measurements. In 356 oxide cells both constants were a median 2% above those of a method in VASP, whose static constant erred by about 25% against measured oxides. That one was 1.6 to 1.8 times too high for five of nine films with much La or Zr, and only 0.4 to 0.6 of the four highest measured constants, those of Nb₂O₅, SrTa₂O₆, LaLuO₃ and a bismuth borate.", "electronic_dielectric_constant": 2.33, "static_dielectric_constant": 3.9, "mean_born_charges_e": {"B": 2.16, "N": -1.87, "O": -1.61, "Si": 3.27}}, "notes_on_the_results": {"caution": ["In these cells, as last relaxed in r²SCAN+rVV10 by our DFT code, boron has only two neighbours within 2 Å at 10 of 138 sites. The learned potential's fast quench often leaves such atoms, which a real glass needn't have. In r²SCAN+rVV10, cells with them typically have a harmonic mode at 1,800 to 2,100 cm⁻¹, which cells without them lack."]}, "run_times": ["r²SCAN+rVV10 relaxation, perturbation theory with a field and Allen–Feldman sums in our DFT code, 6 runs (98 to 101 atoms): 324 to 419 s each on 16 vCPUs (AMD EPYC, Intel Xeon)."]}